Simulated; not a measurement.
{"formula": "Li3NpSn2S6", "space_group": "C2/m", "property": "orbital make-up of the electronic states", "method": {"name": "r²SCAN, with Löwdin's projections of the states", "program": "our DFT code", "known_error": "In our tests on 61 crystals, our DFT code and VASP agreed within 0.05 eV on a centre and 1 point on a share nine times in ten, but another choice of orbitals often changes a share by 10 to 60% of itself, and typically moves a centre by 0.1 eV, or by 0.3 for an early metal's d and 0.7 for a metal's p."}, "notes": ["Our DFT code projects the states on free atoms' orbitals, made orthogonal by Löwdin's method, and our own script averages over energy, so counts and shares are approximate.", "A shell's centre is the mean energy of the middle 80% of its filled states, over all its element's atoms, and its marks are the means around their 10% and 90% points. Its count includes its share of the bonds, so a formally empty shell has one too.", "Energies are from the Fermi level, and states are counted down to −12 eV, or −17 for Np 6d, Sn 5s, Sn 5p and S 3p. A shell may have gaps between its marks, so its centre is a mean and needn't be a level. Weight in a distant band can pull a mark far out, and the centre too.", "In reality the 5f states of Np are much changed by spin–orbit coupling and by correlation, which are left out, so their figures are only a rough guide.", "Densities of states are of both spins, and are converged to about 5%, except beside narrow peaks and in dips. Those at the Fermi level are averaged over about 0.1 eV, so beside a steep edge they take in its tail.", "The rest of the states lies in shells that aren't named, such as most elements' outer s, or in no orbital, as between the atoms. Most metals' empty p shells aren't projected on, so their neighbours' counts and shares take in part of that weight.", "The d shell of Np is wide enough to take in part of the neighbours' states, so its weight in the filled states and at the Fermi level can be too high.", "These states are calculated without spin–orbit coupling, which would split Sn 5p.", "The remaining notes are on the crystal's structure and ground state.", "A partly filled 5f shell has several states in r²SCAN, and a calculation can end in one that is up to 0.1 eV per atom above the lowest, with another gap and another ranking of the magnetic orders.", "The ground state's moments on neptunium are the spins alone, without the orbital moments that spin–orbit coupling brings. The real moments on neptunium, and their order, may be quite different, or they may vanish.", "r²SCAN can give a metal moments that are too large, or that the real one lacks, and can choose the wrong order."], "caution": "The crystal's structure or ground state is in some doubt; see the notes after the results.", "values": {"filled_shells": {"Np 6d": {"electrons_per_atom": 2.4, "centre_eV": null, "lower_mark_eV": null, "upper_mark_eV": -1.1}, "Np 5f": {"electrons_per_atom": 3.9, "centre_eV": -1.46, "lower_mark_eV": -2.8, "upper_mark_eV": -1.0}, "Sn 5s": {"electrons_per_atom": 1.8, "centre_eV": -5.49, "lower_mark_eV": -9.8, "upper_mark_eV": -0.3}, "Sn 5p": {"electrons_per_atom": 1.7, "centre_eV": null, "lower_mark_eV": null, "upper_mark_eV": -2.8}, "S 3p": {"electrons_per_atom": 4.7, "centre_eV": -3.09, "lower_mark_eV": -5.1, "upper_mark_eV": -1.7}}, "states_at_the_fermi_level_per_eV_per_atom": 0.31, "mean_states_per_eV_per_atom_in_ranges_from_the_fermi_level": {"−1.5 to 0 eV": 0.33, "−0.3 to 0 eV": 0.32, "0 to 0.3 eV": 0.27, "0 to 1.5 eV": 0.33}, "shares_at_the_fermi_level_percent": {"S 3p": 49, "Sn 5s": 30, "Np 5f": 10, "Np 6d": 4, "Sn 5p": 2, "the rest": 5}, "states_at_the_fermi_level_per_eV_per_atom_of_its_element": {"Np 6d": 0.16, "Np 5f": 0.37, "Sn 5s": 0.56, "Sn 5p": 0.03, "S 3p": 0.31}}, "structure": {"cell": {"a": 6.884, "b": 11.843, "c": 6.541, "beta": 110.77}, "sites": [["Li", "2a", 0, 0, 0], ["Li", "4g", 0, 0.3281, 0], ["Np", "2d", 0, 0.5, 0.5], ["Sn", "4h", 0, 0.1656, 0.5], ["S", "4i", 0.2637, 0, 0.7509], ["S", "8j", 0.2466, 0.3385, 0.7535]], "relaxed_in": "r²SCAN", "starting_structure": "a calculated one from the Alexandria database"}, "ground_state": {"method": "r²SCAN", "program": "our DFT code", "energy_above_hull_meV_per_atom": 74, "magnetic_order": "antiferromagnetic", "kind_of_order_is_decided_in_this_method": false}, "notes_on_the_results": {"notes": ["Part of Np 6d lies far down, among the s bands, which pull its lower mark down to −13.1 eV, and can pull its centre too, which comes out at −5.28 eV, so neither is given as a value.", "Part of Sn 5p lies far down, among the s bands, which pull its lower mark down to −13.0 eV, and can pull its centre too, which comes out at −5.44 eV, so neither is given as a value.", "Within 1.5 eV of the Fermi level the density of states, per eV and atom and averaged over about 0.1 eV, is highest (1.11) at +0.80 eV. It stays above half of that from +0.68 to +0.97 eV. Unaveraged, it is under 0.002, as in a gap or a very light band, from about +0.38 to +0.63 eV.", "The remaining notes are on the crystal's structure and ground state.", "The magnetic order is undecided, since the lowest states are too close to rank with confidence.", "The ground state's Fermi level lies about 0.4 eV below a gap of about 0.3 eV, with 2 holes between them for every 24 atoms. r²SCAN puts the filled 5f levels of neptunium too high and the empty ones too low, which can close a gap."]}, "run_times": {"this_property": ["Our DFT code, r²SCAN single point with density of states (24 atoms, 108 k-points, 660-point k-mesh for the density of states, spin-polarised): 2.1 min on 16 vCPUs (AMD EPYC)."]}}